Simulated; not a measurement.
{"formula": "La3Au3Bi4", "space_group": "I-43d", "property": "point defect", "of": {"defect": "Ba on Au's site"}, "method": {"name": "r²SCAN+rVV10 supercell at one k-point, searched from several starting structures in PBEsol, corrected for its size, and set against HSE06's band edges", "program": "VASP 6.6.1, with our DFT code for the band edges and the permittivity, and pydefect 0.10.1 for the correction"}, "notes": ["Charges from +1 to −1 were calculated, in a supercell of 60 atoms whose images lie 10.3 Å apart. There, at one mean-value k-point, away from Γ, VASP relaxed ten defect structures with PBEsol, and then, with r²SCAN+rVV10, the best at each charge that the defect held. A relaxation stops, often at its first step in the second functional, once it is predicted to gain under 4 meV more in the first or 8 meV in the second, and that gain is counted. One that runs out of steps may have up to 50 meV left. The size correction (after Kumagai and Oba) uses a static permittivity of 34.", "Only the nearest neighbours are listed, so longer bonds may be left out.", "The remaining notes are on the crystal's structure and ground state.", "The ground state's band edges weren't searched for again with spin–orbit coupling, so its gap with that may be too wide. The ground state's two gaps alone don't show whether spin–orbit coupling has inverted the bands.", "Without spin–orbit coupling, the gap in r²SCAN+rVV10 of a compound of Pb, Bi or Po can be far wider than the real one, as it is in PbTe and Bi₂Te₃.", "With spin–orbit coupling a gap in r²SCAN+rVV10 is usually too narrow, unless the bands are inverted, so it needn't be nearer the real one than the gap without."], "caution": "Some of these results are doubtful; see the notes after them.", "values": {"host_band_gap_eV": 0.77, "stable_charges": [1, 0], "transition_levels": [{"charges": "+1/0", "above_valence_band_eV": 0.77, "below_conduction_band_eV": 0.0, "kind": "shallow donor"}], "formation_energy_with_fermi_level_at_valence_band_top_eV": {"+1": 4.4, "0": 5.17}, "formation_energy_with_fermi_level_in_mid_gap_eV": 4.79, "growth_for_these_energies": {"favours_the_defect": "most", "chemical_potentials_from_elements_at_0_K_eV": {"Ba": -1.8, "Au": -0.34}, "in_equilibrium_with": ["solid LaBi from the Materials Project", "solid LaAu₃ from our own calculations", "solid BaAuBi"]}}, "structure": {"cell": {"a": 10.334}, "sites": [["La", "12a", 0.375, 0, 0.25], ["Au", "12b", 0.875, 0, 0.25], ["Bi", "16c", 0.0874, 0.0874, 0.0874]], "relaxed_in": "r²SCAN+rVV10", "starting_structure": "a calculated one from the Materials Project"}, "ground_state": {"method": "r²SCAN+rVV10", "program": "our DFT code", "energy_above_hull_meV_per_atom": 0, "magnetic_order": "none"}, "notes_on_the_results": {"notes": ["Aligned by the mean electrostatic potential, HSE06's valence-band top lies 0.11 eV below r²SCAN+rVV10's, and its conduction-band bottom 0.09 eV above r²SCAN+rVV10's, whose gap is 0.58 eV with the supercell's settings. These values leave out spin–orbit coupling, which narrows the ground state's gap by 0.20 eV. Unless it is said below, a deep level stays put while those edges move, so its depth changes by that edge's shift.", "The level (+1/0) is shallow: no deeper state of its electron was found by a search that began in PBEsol, and a hydrogen-like model with a calculated band mass of 0.21 free-electron masses binds it by under 0.01 eV.", "At a charge of +1, it has 4 Bi at 3.17 Å and 4 La at 3.38 to 3.42 Å, where Au had 4 Bi at 2.91 Å and 4 La at 3.16 Å.", "Much of the conduction-band bottom lies on La, whose 4f levels r²SCAN+rVV10 misplaces, so the defect's levels are less sure than usual. At a charge of −1 the extra electrons spread widely from each of the search's usual starting structures that settled in PBEsol, whose conduction band lies too low. So four distorted starting structures were relaxed again at a k-point where that band lies 0.14 eV higher. None gave a settled structure with those electrons localised in the gap. A DX centre isn't ruled out.", "With the Fermi level at the valence-band top, the formation energy is 6.25 eV at a charge of −1. By these runs that charge is never stable, and in a larger cell the defect may not keep it."], "on_the_method": {"known_error": "Twenty donors' levels were 0.15 eV from measured ones on average, but the seven deeper than 0.1 eV were 0.4 off and the worst 1.4; formation energies were 0.5 eV off for Schottky and Frenkel pairs, nearly all in halides, and a like calculation of neutral oxygen vacancies was 0.8 eV off."}}, "run_times": {"this_property": ["Our DFT code, r²SCAN single point, 2 runs (20 atoms): 20 s (3×3×3 k-mesh) and 44 s (5×5×5 k-mesh) on 4 vCPUs (AMD EPYC).", "Our DFT code, r²SCAN single point with band energies, 2 runs (20 atoms, 4×4×4 k-mesh): 18 s (bands at 20 k-points) and 32 s (bands at 28 k-points) on 16 vCPUs (AMD EPYC).", "Our DFT code, r²SCAN single point with band energies (20 atoms, 4×4×4 k-mesh, bands at 12 k-points): 56 s on 4 vCPUs (AMD EPYC).", "Our DFT code, HSE06 single point with band energies (20 atoms, 3×3×3 k-mesh, bands at 3 k-points): 4.8 min on 16 vCPUs (AMD EPYC).", "Our DFT code, r²SCAN single point with band energies (20 atoms, 32 k-points, bands at 4 k-points): 32 s on 4 vCPUs (AMD EPYC).", "Our DFT code, r²SCAN DFPT Γ-point phonons, permittivity and Born charges with their ground state (20 atoms, 5×5×5 k-mesh, further k-points of its own for the field's response): 5.3 min on 16 vCPUs (AMD EPYC).", "pydefect, finite-size charge corrections, 10 runs: 2 to 3 s each on 4 vCPUs, summing to 26 s.", "Its runs, timed or not, include those on the perfect crystal, and any on an element, but not those behind its hull of competing phases."]}}